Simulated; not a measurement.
{"formula": "Mg5Nb3N8", "space_group": "R-3m", "property": "orbital make-up of the electronic states", "method": {"name": "r²SCAN, with Löwdin's projections of the states", "program": "our DFT code", "known_error": "In our tests on 61 crystals, our DFT code and VASP agreed within 0.05 eV on a centre and 1 point on a share nine times in ten, but another choice of orbitals often changes a share by 10 to 60% of itself, and typically moves a centre by 0.1 eV, or by 0.3 for an early metal's d and 0.7 for a metal's p."}, "notes": ["Our DFT code projects the states on free atoms' orbitals, made orthogonal by Löwdin's method, and our own script averages over energy, so counts and shares are approximate.", "A shell's centre is the mean energy of the middle 80% of its filled states, over all its element's atoms, and its marks are the means around their 10% and 90% points. Its count includes its share of the bonds, so a formally empty shell has one too.", "What a shell has below the lowest energy that is counted, as in the 2s bands of N, O and F, is left out, so its count can be short.", "Energies are from the Fermi level, and states are counted down to −12 eV. A shell may have gaps between its marks, so its centre is a mean and needn't be a level. Weight in a distant band can pull a mark far out, and the centre too.", "Densities of states are of both spins, and are converged to about 5%, except beside narrow peaks and in dips. Those at the Fermi level are averaged over about 0.1 eV, so beside a steep edge they take in its tail.", "The rest of the states lies in shells that aren't named, such as most elements' outer s, or in no orbital, as between the atoms. Most metals' empty p shells aren't projected on, so their neighbours' counts and shares take in part of that weight."], "structure": {"cell": {"a": 6.163, "c": 15.16}, "sites": [["Mg", "3a", 0, 0, 0], ["Mg", "3b", 0, 0, 0.5], ["Mg", "9d", 0.5, 0, 0.5], ["Nb", "9e", 0.5, 0, 0], ["N", "6c", 0, 0, 0.2531], ["N", "18h", 0.1616, 0.8384, 0.5882]], "relaxed_in": "r²SCAN", "starting_structure": "a calculated one from the Alexandria database"}, "values": {"filled_shells": {"Nb 4d": {"electrons_per_atom": 3.0, "centre_eV": -5.04, "lower_mark_eV": -6.9, "upper_mark_eV": -1.9}, "N 2p": {"electrons_per_atom": 4.5, "centre_eV": -4.11, "lower_mark_eV": -6.4, "upper_mark_eV": -2.2}}, "states_at_the_fermi_level_per_eV_per_atom": 0.18, "mean_states_per_eV_per_atom_in_ranges_from_the_fermi_level": {"−1.5 to 0 eV": 0.042, "−0.3 to 0 eV": 0.14, "0 to 0.3 eV": 0.22, "0 to 1.5 eV": 0.25}, "shares_at_the_fermi_level_percent": {"Nb 4d": 64, "N 2p": 28, "the rest": 8}, "states_at_the_fermi_level_per_eV_per_atom_of_its_element": {"Nb 4d": 0.6, "N 2p": 0.097}}, "ground_state": {"method": "r²SCAN", "program": "our DFT code", "energy_above_hull_meV_per_atom": 43, "magnetic_order": "none"}, "notes_on_the_results": {"notes": ["Within 1.5 eV of the Fermi level the density of states, per eV and atom and averaged over about 0.1 eV, is highest (0.44) at the upper end of that range. Unaveraged, it is under 0.002, as in a gap or a very light band, from about −1.43 to −0.73 eV."]}, "run_times": {"this_property": ["Our DFT code, r²SCAN single point with density of states (16 atoms, 7×7×7 k-mesh, 13×13×13 k-mesh for the density of states): 18 s on 16 vCPUs (AMD EPYC)."]}}